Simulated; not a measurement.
{"formula": "CsCuFeF6", "space_group": "P-1", "property": "magnetic ordering temperature, exchange couplings and magnons", "method": {"name": "r²SCAN+U (U = 3 eV on Cu and 2.5 eV on Fe) fit to collinear orders' energies, with a classical Monte Carlo", "program": "The DFT code and UppASD 6.0.2", "known_error": "On oxides and fluorides with a U it was mostly too low, and came within a quarter of the measured ordering temperature for 7 of 9 in our first test but only 1 of 11 in a second, where it gave 0.1 to 2 times the measured one, and it was far too high for a ferromagnetic iodide."}, "notes": ["These values belong to the calculated collinear order, which may well not be the real one, and another order would have others.", "The couplings are from the energies of collinear orders, with the relaxed crystal held. 12 runs were made, in cells of up to 72 atoms. The k-meshes have 12 to 18 points.", "The Curie–Weiss temperature is much rougher than an ordering temperature, and can have the wrong sign where couplings compete.", "With a U the couplings and magnons may still be too strong. Classical spins order too low, which can hide that in the temperature.", "An element's sites are numbered as they come in the structure.", "The remaining notes are on the crystal's structure and ground state.", "In our tests on five chlorides and bromides, the gap in r²SCAN with a U was up to 1.5 eV too narrow. We have tested no fluoride, whose gap may be several eV too narrow.", "r²SCAN+U can choose the wrong magnetic order, or give one to a crystal that really has none.", "Where Cu is beyond divalent, the gap and the moments can be false: r²SCAN with a U gave both to LaCuO₃, whose films are paramagnetic metals (Wang et al., arXiv:2504.07369, 2025).", "With a U, an order of the d orbitals can distort a crystal far more than it really does."], "structure": {"cell": {"a": 7.094, "b": 7.315, "c": 7.435, "alpha": 91.76, "beta": 118.18, "gamma": 118.63}, "sites": [["Cs", "2i", 0.2495, 0.6331, 0.3645], ["Cu", "1a", 0, 0, 0], ["Cu", "1d", 0.5, 0, 0], ["Fe", "1b", 0, 0, 0.5], ["Fe", "1e", 0.5, 0.5, 0], ["F", "2i", 0.1425, 0.0784, 0.3276], ["F", "2i", 0.2395, 0.9243, 0.6591], ["F", "2i", 0.2498, 0.9371, 0.0635], ["F", "2i", 0.2523, 0.3334, 0.0675], ["F", "2i", 0.2527, 0.3113, 0.6947], ["F", "2i", 0.3647, 0.6805, 0.9315]], "relaxed_in": "r²SCAN+U (U = 3 eV on Cu and 2.5 eV on Fe)", "starting_structure": "a calculated one from the Materials Project"}, "values": {"neel_temperature_K": null}, "ground_state": {"method": "r²SCAN+U", "program": "dft", "energy_above_hull_meV_per_atom": 0, "magnetic_order": "antiferromagnetic"}, "notes_on_the_results": {"notes": ["Without a U, this fit gave KCuF₃ five times its measured temperature, so with spins on Cu none of the figures below is given as a value.", "They are fitted to E = −Σ J e·e over pairs of unit vectors, so a positive J favours parallel spins. There are 7 couplings, out to 6.2 Å, which take in those of longer bonds. Of the couplings, 1 is too small to tell from none, and taken as none. The fit misses the energies by 0.08 meV per spin, where those energies span 38 meV per spin. The spins are Cu2 1.0, Cu1 1.0, Fe1 5.0 and Fe2 5.0 μB, by the orders' net moments. One of the orders lies 5.0 meV per spin below the calculated order.", "The chief couplings in meV, each with the first atom's number of such neighbours and how their spins lie: Cu2–Cu1 −9.4 (1 at 3.54 Å, parallel), −9.4 (1 at 3.56 Å, opposed); Cu2–Fe2 −6.9 (2 at 3.66 Å, opposed); Cu1–Fe2 −2.6 (2 at 3.68 Å, half opposed), +0.15 (2 at 6.20 Å, half opposed); Cu1–Fe1 −3.0 (2 at 3.72 Å, half opposed); Fe1–Fe2 −18.8 (2 at 3.75 Å, opposed).", "All of one atom's couplings add up to: Cu2 +13.8, Cu1 0.00, Fe1 +37.5, Fe2 +51.3 meV. In such a sum each counts as positive where it favours this order. In the model, parallel spins lie 33 meV per spin above this order, with the structure held.", "Cooled in UppASD, the model ends in another collinear order, 5.0 meV per spin below this order. That gain is 27.9% of the cooled state's energy. In that state the Cu2–Cu1 pairs at 3.54 Å that are parallel in this order have a mean cosine of −1.00, and the Cu1–Fe1 pairs at 3.72 Å that are parallel in this order have a mean cosine of −1.00.", "In a classical Monte Carlo (UppASD) the cooled state orders at 69 K, against 158 K in mean field. That state isn't the collinear order that was calculated. The Curie–Weiss temperature is −161 K for these classical spins.", "With the same couplings, quantum spins that all had one S would have mean-field and Curie–Weiss temperatures (S + 1)/S times as large as these classical ones. But the model's moments differ in size, and if the real spins do too, no such factor holds.", "The remaining notes are on the crystal's structure and ground state.", "The crystal's relaxation began in space group Imma with 18 atoms in the primitive cell, and didn't keep that symmetry."]}, "run_times": {"this_property": ["r²SCAN+U single point, 12 runs (spin-polarised): from 24 s (36 atoms, 18 k-points) to 88 s (72 atoms, 12 k-points) on 16 vCPUs, summing to 8.7 min.", "UppASD, classical Heisenberg Monte Carlo temperature scan with the model's ground state (8 spins and 24 couplings per cell, supercells of some thousands of spins): 28 s on 16 vCPUs (AMD EPYC).", "Together these used 2.4 vCPU-hours."]}}